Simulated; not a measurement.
{"material": "amorphous Si₀.₆Ba₀.₄O₁.₆ on GaN", "family": "amorphous insulators on GaN and silicon carbide", "design": {"channel": "GaN", "host": "Si", "guest": "Ba", "share": 0.4, "nitrogen": 0}, "what": "one cell of amorphous Si₀.₆Ba₀.₄O₁.₆", "formula": "Ba16O64Si24", "method": "Quenched from the melt with the learned potential PET-MAD, which also gave the vibrations, and relaxed with its cell in r²SCAN (our DFT code). The gap with vibrations is from one snapshot, so its difference from the gap at rest is noisy. A gap is at Γ. It passes over one filled level for every 20 anions, and up to as many empty ones that are spread over fewer than ten atoms. The optical permittivity is from r²SCAN in VASP.", "check_against_measurements": {"summary": "Barriers for holes were compared with 18 photoemission values from three groups, mostly of simple oxides on GaN. A change of insulator within one group's values was 0.63 eV off, against 1.03 eV for predicting no change, but among the metal oxides alone it was hardly better than predicting no change. Barriers for electrons failed the same check (1.6 eV off, no better than no change), and oxynitrides, the interface's own dipole and the other properties are unchecked.", "properties": {"barrier for holes": {"bar": "missed, with an error in a change of 0.63 eV, where 0.5 was allowed and predicting no change gives 1.03", "least_change_taken_as_resolved": "0.65 eV"}}, "failed": {"barrier for electrons": "an error in a change of 1.63 eV, against a bar of 0.50 and 1.60 for predicting no change"}}, "known_limit": "Against 12 measured cases on GaN and SiC, ten of this method's conduction edges were within about 0.8 eV, as often high as low. MgO's was about 3 eV too low, and that of an oxide of Al and Ti 1.5 eV too high. So a change in the barrier for electrons between insulators was no better than predicting none.", "caveats": ["By our own rule, a cell is partly crystallised if its cations' strongest Bragg peak is over half a perfect crystal's. Glassy ones have 0.15 to 0.4 of it, and some lie between.", "The hybrid's gaps of these glasses can miss those of real films by about 2 eV either way. Silica's is 9.9 eV against a measured 8.9 (Afanas'ev and Stesmans, 2000), and MgO's barriers on GaN are 2.3 eV for holes and 0.1 for electrons, against a measured 1.2 and 2.8 (Supardan and colleagues, 2019)."], "quench_ps": 13.8, "partly_crystallised": false, "density_g_cm3": 3.692, "optical_permittivity_zz": 2.592, "gap_ev": {"r2scan": 4.037, "hse06": 5.01, "dielectric_dependent_pbe0": 6.992, "dielectric_dependent_pbe0_with_vibrations": 6.847}, "cations": {"Ba": {"anions_around": 6.25, "median_bond_angstrom": 2.762}, "Si": {"anions_around": 4.0, "median_bond_angstrom": 1.637}}, "largest_force_left_ev_angstrom": 0.064, "structure_from_learned_potential": {"lattice_angstrom": [[12.173, 0.0, 0.0], [0.0, 12.173, 0.0], [0.0, 0.0, 12.173]], "sites_fractional": [["O", 0.3786, 0.7768, 0.4616], ["O", 0.8983, 0.3316, 0.3516], ["O", 0.0959, 0.6571, 0.2507], ["O", 0.9748, 0.1519, 0.6424], ["O", 0.3253, 0.7013, 0.1632], ["O", 0.0815, 0.6957, 0.4657], ["Si", 0.3656, 0.8241, 0.1689], ["Si", 0.2581, 0.3189, 0.4811], ["Si", 0.702, 0.2507, 0.8339], ["O", 0.2016, 0.9725, 0.745], ["Si", 0.3586, 0.173, 0.1146], ["O", 0.0943, 0.8239, 0.6392], ["O", 0.389, 0.1007, 0.227], ["Si", 0.8796, 0.8356, 0.4347], ["Si", 0.3382, 0.6902, 0.8092], ["O", 0.0446, 0.8544, 0.85], ["Ba", 0.5394, 0.6791, 0.5748], ["Si", 0.6731, 0.9559, 0.4401], ["O", 0.791, 0.1862, 0.7554], ["O", 0.918, 0.7488, 0.336], ["Ba", 0.8621, 0.1415, 0.4626], ["Ba", 0.8656, 0.6315, 0.8145], ["Si", 0.0159, 0.6571, 0.352], ["O", 0.9141, 0.3116, 0.0935], ["O", 0.3267, 0.3091, 0.3583], ["O", 0.936, 0.438, 0.9136], ["Ba", 0.7654, 0.1884, 0.1887], ["O", 0.9689, 0.5358, 0.3906], ["O", 0.3881, 0.3001, 0.1491], ["O", 0.6911, 0.2694, 0.4996], ["Ba", 0.0012, 0.4184, 0.5867], ["O", 0.6083, 0.1604, 0.865], ["O", 0.9493, 0.9454, 0.4252], ["O", 0.6163, 0.4578, 0.5887], ["Si", 0.6843, 0.4614, 0.7089], ["O", 0.3384, 0.5941, 0.9022], ["Ba", 0.5511, 0.591, 0.9677], ["O", 0.9888, 0.2471, 0.8382], ["O", 0.0058, 0.6222, 0.662], ["Ba", 0.3126, 0.4317, 0.7233], ["O", 0.1288, 0.3531, 0.9744], ["O", 0.5129, 0.9797, 0.896], ["O", 0.2212, 0.4344, 0.2172], ["Si", 0.6689, 0.3955, 0.4797], ["Si", 0.4833, 0.8567, 0.9444], ["Ba", 0.6968, 0.9721, 0.7569], ["Ba", 0.0829, 0.2646, 0.2592], ["O", 0.7686, 0.4766, 0.4402], ["O", 0.3309, 0.2402, 0.5606], ["O", 0.4626, 0.845, 0.2635], ["Si", 0.0225, 0.7254, 0.5856], ["O", 0.2203, 0.7532, 0.8054], ["Si", 0.1468, 0.8569, 0.761], ["Si", 0.5447, 0.5075, 0.3053], ["O", 0.6488, 0.0584, 0.0526], ["O", 0.9417, 0.1048, 0.2152], ["O", 0.6453, 0.5713, 0.7724], ["O", 0.2702, 0.9123, 0.2129], ["O", 0.7689, 0.2858, 0.9422], ["O", 0.1337, 0.2735, 0.4683], ["O", 0.5359, 0.6095, 0.383], ["O", 0.8987, 0.7733, 0.5522], ["Si", 0.3359, 0.379, 0.2428], ["Ba", 0.2829, 0.6161, 0.3751], ["O", 0.6744, 0.0486, 0.3462], ["O", 0.4035, 0.8733, 0.05], ["O", 0.9397, 0.9346, 0.0241], ["Si", 0.8519, 0.376, 0.0003], ["O", 0.4238, 0.4788, 0.2556], ["Ba", 0.1673, 0.0636, 0.5609], ["Si", 0.7446, 0.548, 0.1463], ["O", 0.836, 0.511, 0.2333], ["Si", 0.9339, 0.915, 0.894], ["O", 0.2564, 0.4463, 0.5199], ["O", 0.7493, 0.8491, 0.4063], ["O", 0.7116, 0.0029, 0.5571], ["O", 0.3652, 0.9859, 0.3979], ["Si", 0.4376, 0.87, 0.3946], ["O", 0.5508, 0.9011, 0.4597], ["O", 0.926, 0.0408, 0.8325], ["Ba", 0.5008, 0.1788, 0.4325], ["O", 0.6381, 0.3518, 0.7774], ["Si", 0.5546, 0.0878, 0.9679], ["O", 0.1051, 0.4198, 0.7662], ["O", 0.8135, 0.455, 0.6934], ["O", 0.3737, 0.6354, 0.6944], ["O", 0.1809, 0.0716, 0.3261], ["O", 0.8282, 0.8469, 0.854], ["Si", 0.0502, 0.3675, 0.8726], ["Ba", 0.1833, 0.568, 0.0625], ["Si", 0.9253, 0.1567, 0.762], ["Ba", 0.0409, 0.9265, 0.23], ["O", 0.7449, 0.6681, 0.1007], ["Ba", 0.7332, 0.8697, 0.1196], ["O", 0.5798, 0.3963, 0.3761], ["O", 0.5935, 0.7956, 0.9792], ["O", 0.6226, 0.514, 0.1947], ["O", 0.2334, 0.1504, 0.0927], ["Si", 0.2948, 0.0239, 0.2869], ["Ba", 0.0467, 0.1369, 0.0173], ["O", 0.4479, 0.1483, 0.0177], ["Si", 0.8666, 0.4576, 0.3505], ["O", 0.4306, 0.7855, 0.8437], ["O", 0.7612, 0.4686, 0.0374]]}, "structure_after_r2scan": {"lattice_angstrom": [[12.072, 0.051, 0.701], [0.051, 12.561, -0.114], [0.701, -0.114, 11.595]], "sites_fractional": [["O", 0.3941, 0.7725, 0.4552], ["O", 0.9432, 0.3799, 0.3642], ["O", 0.097, 0.6735, 0.2663], ["O", 0.9533, 0.0747, 0.659], ["O", 0.3398, 0.6866, 0.1496], ["O", 0.0705, 0.7119, 0.4928], ["Si", 0.3774, 0.8069, 0.1548], ["Si", 0.2359, 0.3135, 0.4845], ["Si", 0.7018, 0.247, 0.8369], ["O", 0.2146, 0.9776, 0.7642], ["Si", 0.3527, 0.1492, 0.1011], ["O", 0.0965, 0.8347, 0.6744], ["O", 0.4014, 0.082, 0.2027], ["Si", 0.9059, 0.8815, 0.4652], ["Si", 0.3253, 0.6965, 0.8053], ["O", 0.0441, 0.8988, 0.8982], ["Ba", 0.5333, 0.676, 0.5758], ["Si", 0.659, 0.9699, 0.4395], ["O", 0.8162, 0.2113, 0.7571], ["O", 0.92, 0.7878, 0.3636], ["Ba", 0.9073, 0.1807, 0.4555], ["Ba", 0.7969, 0.6512, 0.8534], ["Si", 0.0068, 0.6883, 0.3748], ["O", 0.8827, 0.3153, 0.1088], ["O", 0.313, 0.3041, 0.3509], ["O", 0.9296, 0.3934, 0.8969], ["Ba", 0.7866, 0.1349, 0.1492], ["O", 0.9337, 0.584, 0.4131], ["O", 0.3662, 0.2763, 0.1271], ["O", 0.7061, 0.2692, 0.4918], ["Ba", 0.9961, 0.4576, 0.5994], ["O", 0.6254, 0.1402, 0.8487], ["O", 0.9982, 0.9677, 0.4379], ["O", 0.5973, 0.4406, 0.595], ["Si", 0.6569, 0.4553, 0.7186], ["O", 0.3253, 0.6027, 0.8993], ["Ba", 0.5028, 0.5698, 0.0062], ["O", 0.0313, 0.2212, 0.8022], ["O", 0.9746, 0.6541, 0.7035], ["Ba", 0.3239, 0.4438, 0.7008], ["O", 0.1301, 0.322, 0.962], ["O", 0.5376, 0.9539, 0.8652], ["O", 0.2374, 0.4448, 0.2032], ["Si", 0.6661, 0.3868, 0.4757], ["Si", 0.4979, 0.8342, 0.9113], ["Ba", 0.7423, 0.9769, 0.7125], ["Ba", 0.0752, 0.2822, 0.1887], ["O", 0.7512, 0.4802, 0.4284], ["O", 0.3159, 0.2543, 0.5698], ["O", 0.4827, 0.818, 0.2343], ["Si", 0.0114, 0.7508, 0.6243], ["O", 0.2138, 0.7718, 0.8411], ["Si", 0.1455, 0.8724, 0.7948], ["Si", 0.5387, 0.4842, 0.309], ["O", 0.6243, 0.0365, 0.0477], ["O", 0.9568, 0.1281, 0.2503], ["O", 0.5859, 0.548, 0.7916], ["O", 0.2881, 0.8936, 0.2208], ["O", 0.7387, 0.2832, 0.9614], ["O", 0.1158, 0.258, 0.4886], ["O", 0.4862, 0.5672, 0.4034], ["O", 0.9035, 0.8231, 0.5921], ["Si", 0.336, 0.3676, 0.2294], ["Ba", 0.2755, 0.6162, 0.3886], ["O", 0.6715, 0.0401, 0.3263], ["O", 0.4106, 0.8576, 0.0277], ["O", 0.8904, 0.9484, 0.0717], ["Si", 0.8338, 0.3655, 0.0032], ["O", 0.4494, 0.4404, 0.2235], ["Ba", 0.155, 0.0482, 0.5563], ["Si", 0.7582, 0.5569, 0.1452], ["O", 0.8563, 0.5247, 0.2222], ["Si", 0.9139, 0.9389, 0.9331], ["O", 0.226, 0.4415, 0.5137], ["O", 0.7799, 0.9289, 0.476], ["O", 0.5981, 0.0246, 0.5552], ["O", 0.4076, 0.9712, 0.3825], ["Si", 0.466, 0.851, 0.3752], ["O", 0.5941, 0.8565, 0.4092], ["O", 0.9001, 0.0648, 0.8863], ["Ba", 0.503, 0.1765, 0.4444], ["O", 0.6315, 0.3387, 0.7834], ["Si", 0.556, 0.0624, 0.9453], ["O", 0.1178, 0.4134, 0.7604], ["O", 0.7861, 0.4793, 0.6975], ["O", 0.338, 0.6458, 0.6765], ["O", 0.211, 0.0593, 0.3421], ["O", 0.8283, 0.8654, 0.8728], ["Si", 0.0559, 0.3429, 0.8599], ["Ba", 0.167, 0.5859, 0.0712], ["Si", 0.9305, 0.1424, 0.7756], ["Ba", 0.0614, 0.9655, 0.2077], ["O", 0.7694, 0.6714, 0.0925], ["Ba", 0.6952, 0.8585, 0.1287], ["O", 0.5807, 0.3782, 0.3731], ["O", 0.5963, 0.76, 0.9446], ["O", 0.6352, 0.5346, 0.2154], ["O", 0.229, 0.1194, 0.0794], ["Si", 0.3216, 0.0047, 0.2879], ["Ba", 0.2427, 0.1486, 0.8618], ["O", 0.4351, 0.1234, 0.9787], ["Si", 0.8732, 0.4845, 0.3521], ["O", 0.4343, 0.7775, 0.8101], ["O", 0.7634, 0.4772, 0.0296]]}, "run_times": ["r²SCAN and HSE06 on the channel's crystal in our DFT code (4 atoms): 11 s on 16 vCPUs (Intel Xeon).", "melt, quench and vibrations of the glass with PET-MAD, 6 runs (104 atoms): 977 to 2,021 s each on 4 vCPUs (AMD EPYC, Intel Xeon).", "r²SCAN relaxation of the glass in our DFT code, 6 runs (104 atoms): 149 to 1,485 s each on 16 vCPUs (AMD EPYC, Intel Xeon).", "levels of the glass in our DFT code, once with HSE06 and twice with dielectric-dependent PBE0, 6 runs (104 atoms): 160 to 282 s each on 16 vCPUs (AMD EPYC).", "melt and quench of the insulator on the channel with PET-MAD, 10 runs (289 atoms): 1,149 to 2,038 s each on 16 vCPUs (AMD EPYC).", "r²SCAN relaxation of the stack in our DFT code, 10 runs (379 atoms): 399 to 602 s each on 16 vCPUs (AMD EPYC)."]}